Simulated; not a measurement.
{"formula": "HfGa2", "space_group": "Imma", "property": "electric field gradients and quadrupole couplings", "method": {"name": "r²SCAN", "program": "dft", "known_error": "In our tests on 74 crystals, 83 quadrupole couplings of various elements lay typically 10% from the measured ones, and within 25% four times in five, though small ones can be far off."}, "notes": ["The gradients are for atoms at rest. Vzz is the tensor's principal value of largest size. A coupling is the size of eQVzz/h, for the isotope's tabulated quadrupole moment Q (Stone, IAEA, INDC(NDS)-0833, 2021).", "Spin–orbit coupling is left out, which can move the gradients at and beside Hf. In our tests it moved some heavy elements' by next to nothing, and Bi's in Bi₂Se₃ by over half."], "caution": "Some of these results are doubtful; see the notes after them.", "values": {"sites": {"Hf": {"Vzz_1e21_V_per_m2": -10.8, "asymmetry": 0.05, "isotope": "177Hf", "quadrupole_coupling_size_MHz": 881, "highest_NQR_line_MHz": 189}, "Ga": {"Vzz_1e21_V_per_m2": 5.96, "asymmetry": 0.0, "Vzz_axis": "at 13° to its shortest bond (to Ga)", "isotope": "69Ga", "quadrupole_coupling_size_MHz": 24.6, "highest_NQR_line_MHz": 12.3}}}, "structure": {"cell": {"a": 3.973, "b": 6.499, "c": 7.908}, "sites": [["Hf", "4e", 0, 0.25, 0.0736], ["Ga", "8h", 0, 0.05, 0.6529]], "relaxed_in": "r²SCAN", "starting_structure": "a calculated one from the Alexandria database"}, "ground_state": {"method": "r²SCAN", "program": "dft", "energy_above_hull_meV_per_atom": 6, "magnetic_order": "none"}, "notes_on_the_results": {"notes": ["Among the atoms of Ga, Vzz lies along 2 different directions.", "By Löwdin's projections, Ga's p orbital along the axis of Vzz holds 0.69 electrons, and the two across it 0.82 each on average. These counts move charge from anions to cations, so they compare only between sites with like neighbours, and to about 0.03 electron. In our tests an imbalance of under 0.2 electron followed the gradient poorly.", "At Hf, a coarser mesh of k-points may change the gradient by up to a quarter, or by 0.04 × 10²¹ V/m² where it is small.", "The remaining notes are on the crystal's structure and ground state.", "The crystal lies 6 meV per atom above another structure of this formula, a measured one (COD 1522868) in space group I4_1/amd."]}, "run_times": {"this_property": ["r²SCAN single point with electric field gradients, 2 runs (6 atoms): 15 s (2,048 k-points) and 24 s (4,608 k-points) on 16 vCPUs (Intel Xeon).", "r²SCAN single point (6 atoms, 1,215 k-points): 51 s on 4 vCPUs (Intel Xeon).", "Together these used 14 vCPU-minutes."]}}